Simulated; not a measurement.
{"formula": "Mg2AgGa3", "space_group": "Pmm2", "property": "orbital make-up of the electronic states", "method": {"name": "r²SCAN, with Löwdin's projections of the states", "program": "our DFT code", "known_error": "In our tests on 61 crystals, our DFT code and VASP agreed within 0.05 eV on a centre and 1 point on a share nine times in ten, but another choice of orbitals often changes a share by 10 to 60% of itself, and typically moves a centre by 0.1 eV, or by 0.3 for an early metal's d and 0.7 for a metal's p."}, "notes": ["Our DFT code projects the states on free atoms' orbitals, made orthogonal by Löwdin's method, and our own script averages over energy, so counts and shares are approximate.", "A shell's centre is the mean energy of the middle 80% of its filled states, over all its element's atoms, and its marks are the means around their 10% and 90% points. Its count includes its share of the bonds, so a formally empty shell has one too.", "Energies are from the Fermi level, and states are counted down to −12 eV, or −17 for Ga 4s and Ga 4p. A shell may have gaps between its marks, so its centre is a mean and needn't be a level. Weight in a distant band can pull a mark far out, and the centre too.", "Densities of states are of both spins, and are converged to about 5%, except beside narrow peaks and in dips. Those at the Fermi level are averaged over about 0.1 eV, so beside a steep edge they take in its tail.", "The rest of the states lies in shells that aren't named, such as most elements' outer s, or in no orbital, as between the atoms. Most metals' empty p shells aren't projected on, so their neighbours' counts and shares take in part of that weight."], "values": {"filled_shells": {"Ag 4d": {"electrons_per_atom": 9.8, "centre_eV": -5.74, "lower_mark_eV": -6.4, "upper_mark_eV": -4.7}, "Ga 4s": {"electrons_per_atom": 1.3, "centre_eV": -6.51, "lower_mark_eV": -9.8, "upper_mark_eV": -1.7}, "Ga 4p": {"electrons_per_atom": 2.7, "centre_eV": -3.54, "lower_mark_eV": -7.9, "upper_mark_eV": -0.7}}, "states_at_the_fermi_level_per_eV_per_atom": 0.31, "mean_states_per_eV_per_atom_in_ranges_from_the_fermi_level": {"−1.5 to 0 eV": 0.3, "−0.3 to 0 eV": 0.3, "0 to 0.3 eV": 0.31, "0 to 1.5 eV": 0.32}, "shares_at_the_fermi_level_percent": {"Ga 4p": 60, "Ga 4s": 15, "Ag 4d": 3, "the rest": 22}, "states_at_the_fermi_level_per_eV_per_atom_of_its_element": {"Ag 4d": 0.054, "Ga 4s": 0.095, "Ga 4p": 0.37}}, "structure": {"cell": {"a": 3.136, "b": 4.56, "c": 7.588}, "sites": [["Mg", "1a", 0, 0, 0], ["Mg", "1b", 0, 0.5, 0.485], ["Ag", "1c", 0.5, 0, 0.3257], ["Ga", "1c", 0.5, 0, 0.6658], ["Ga", "1d", 0.5, 0.5, 0.1554], ["Ga", "1d", 0.5, 0.5, 0.8211]], "relaxed_in": "r²SCAN", "starting_structure": "a calculated one from the Alexandria database"}, "ground_state": {"method": "r²SCAN", "program": "our DFT code", "energy_above_hull_meV_per_atom": 37, "magnetic_order": "none"}, "notes_on_the_results": {"notes": ["Within 1.5 eV of the Fermi level the density of states, per eV and atom and averaged over about 0.1 eV, is highest (0.36) at +1.00 eV. Within 1.5 eV of the Fermi level it is lowest (0.28) at the lower end of that range."]}, "run_times": {"this_property": ["Our DFT code, r²SCAN single point with density of states (6 atoms, 440 k-points, 2,835-point k-mesh for the density of states): 20 s on 16 vCPUs (AMD EPYC)."]}}